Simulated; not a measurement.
{"formula": "Hf2PtGa2", "space_group": "P4/mbm", "property": "electric field gradients and quadrupole couplings", "method": {"name": "r²SCAN", "program": "dft", "known_error": "These runs use's own PAW data, which differ from the ground state's."}, "notes": ["The gradients are for atoms at rest. Vzz is the tensor's principal value of largest size. A coupling is the size of eQVzz/h, for the isotope's tabulated quadrupole moment Q (Stone, IAEA, INDC(NDS)-0833, 2021).", "Spin–orbit coupling is left out, which can move the gradients at and beside Hf and Pt. In our tests it moved some heavy elements' by next to nothing, and Bi's in Bi₂Se₃ by over half.", "We haven't compared a gradient at Pt with measurement, so the known error doesn't cover it."], "caution": "Some of these results are doubtful; see the notes after them.", "values": {"sites": {"Hf": {"Vzz_1e21_V_per_m2": -14.4, "asymmetry": 0.34, "isotope": "177Hf", "quadrupole_coupling_size_MHz": 1171, "highest_NQR_line_MHz": 248}, "Pt": {"Vzz_1e21_V_per_m2": -8.32, "asymmetry": 0.0, "Vzz_axis": "along c"}, "Ga": {"Vzz_1e21_V_per_m2": -2.98, "asymmetry": 0.94, "isotope": "69Ga", "quadrupole_coupling_size_MHz": 12.3, "highest_NQR_line_MHz": 7.03}}}, "structure": {"cell": {"a": 6.458, "c": 4.158}, "sites": [["Hf", "4g", 0.1714, 0.6714, 0], ["Pt", "2b", 0, 0, 0.5], ["Ga", "4h", 0.3651, 0.8651, 0.5]], "relaxed_in": "r²SCAN", "starting_structure": "a calculated one from the Alexandria database"}, "ground_state": {"method": "r²SCAN", "program": "dft", "energy_above_hull_meV_per_atom": 28, "magnetic_order": "none"}, "notes_on_the_results": {"notes": ["By Löwdin's projections in the DFT code, Pt's d orbitals hold 8.85 electrons, and dxy + dx²−y² − (dxz + dyz)/2 − dz² is −0.16, with z along the axis of Vzz. These counts move charge from anions to cations, so they compare only between sites with like neighbours, and to about 0.03 electron. A positive imbalance makes Vzz more positive, but uneven p orbitals, which aren't counted, often outweigh it.", "The gradient at Pt is what is left of large parts that cancel.", "At Hf and Ga, a coarser mesh of k-points may change the gradient by up to a quarter, or by 0.04 × 10²¹ V/m² where it is small.", "Where the asymmetry is near 1, Vzz's sign and axis say little."]}, "run_times": {"this_property": ["r²SCAN single point with electric field gradients (10 atoms, 2,268 k-points): 2.3 min on 4 vCPUs (Intel Xeon).", "r²SCAN single point with electric field gradients on a coarser k-mesh as a check (10 atoms, 1,078 k-points): 33 s on 4 vCPUs (Intel Xeon).", "r²SCAN single point (10 atoms, 504 k-points): 37 s on 4 vCPUs (Intel Xeon).", "Together these used 14 vCPU-minutes."]}}